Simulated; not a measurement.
{"formula": "Fe2ZnGa", "space_group": "P4/mmm", "property": "Bader charges", "method": {"name": "r²SCAN, with Bader's analysis of the density", "program": "our DFT code", "known_error": "In our tests on over 100 crystals, our DFT code's and VASP's mean charges of an element differed by 0.01 e in the median, and by about 0.3 e at most, in perchlorates, where our DFT code's match a calculation with all the electrons."}, "notes": ["A Bader charge is not an oxidation state: in a salt it's usually smaller, and in an alloy it also counts how the atoms share the space.", "Our own script averages the atoms' charges, and gives any maximum of the density on a bond between two like atoms of a non-metal or metalloid to those atoms.", "Electrons between the atoms, as in an electride, count as an atom's unless the density has a maximum there.", "The remaining notes are on the crystal's structure and ground state.", "r²SCAN puts the magnetic metals Cr, Fe and Co too low in energy beside many of their compounds, so one that has been made can seem unstable, most of all where that element is among its competing phases.", "r²SCAN can give a metal moments that are too large, or that the real one lacks, and can choose the wrong order."], "structure": {"cell": {"a": 3.666, "c": 3.802}, "sites": [["Fe", "2e", 0, 0.5, 0.5], ["Zn", "1a", 0, 0, 0], ["Ga", "1c", 0.5, 0.5, 0]], "relaxed_in": "r²SCAN", "starting_structure": "a guess, made by putting other elements into a known structure and scaling its cell"}, "values": {"mean_charges_e": {"Fe": 0.11, "Zn": -0.08, "Ga": -0.13}, "mean_basin_volumes_Å3": {"Fe": 12.3, "Zn": 12.6, "Ga": 13.9}}, "ground_state": {"method": "r²SCAN", "program": "our DFT code", "energy_above_hull_meV_per_atom": 22, "magnetic_order": "antiferromagnetic"}, "run_times": {"this_property": ["Our DFT code, r²SCAN single point with Bader charges (8 atoms, 968 k-points, spin-polarised): 43 s on 4 vCPUs (AMD EPYC)."]}}